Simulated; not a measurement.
{"formula": "NaAlSiO4", "space_group": "Pca2_1", "property": "point defect", "of": {"defect": "Si vacancy", "site": ["Si", "4a", 0.2225, 0.0468, 0.3741]}, "method": {"name": "r²SCAN supercell at one k-point, searched from several starting structures in PBEsol, corrected for its size, and set against HSE06's band edges", "program": "VASP 6.6.1, with our DFT code for the band edges and the permittivity, and pydefect 0.10.1 for the correction"}, "notes": ["Only the nearest neighbours are listed, so longer bonds may be left out.", "The remaining notes are on the crystal's structure and ground state.", "The gap in r²SCAN is typically 20 to 30% too narrow, by our tests."], "caution": "Some of these results are doubtful; see the notes after them.", "structure": {"cell": {"a": 10.259, "b": 5.16, "c": 13.999}, "sites": [["Na", "4a", 0.0243, 0.0487, 0], ["Na", "4a", 0.2123, 0.5582, 0.2476], ["Al", "4a", 0.0274, 0.9404, 0.7491], ["Al", "4a", 0.2203, 0.5472, -0.003], ["Si", "4a", 0.0312, 0.4412, 0.6224], ["Si", "4a", 0.2225, 0.0468, 0.3741], ["O", "4a", 0.0024, 0.856, 0.1515], ["O", "4a", -0.0075, 0.6241, 0.7124], ["O", "4a", 0.0575, 0.4882, 0.0296], ["O", "4a", 0.0708, 0.9875, 0.3482], ["O", "4a", 0.1837, 0.483, 0.5975], ["O", "4a", 0.1908, 0.9628, 0.7825], ["O", "4a", 0.2632, 0.8754, 0.4667], ["O", "4a", 0.2444, 0.3517, 0.3979]], "relaxed_in": "r²SCAN", "starting_structure": "a measured one from the Crystallography Open Database"}, "values": {"stable_charges": null, "transition_levels": null, "formation_energy_with_fermi_level_at_valence_band_top_eV": null, "formation_energy_with_fermi_level_in_mid_gap_eV": null}, "ground_state": {"method": "r²SCAN", "program": "our DFT code", "energy_above_hull_meV_per_atom": 0, "magnetic_order": "none"}, "notes_on_the_results": {"notes": ["Charges from +2 to −4 were calculated, in a supercell of 112 atoms whose images lie 10.3 Å apart. There, at one mean-value k-point, away from Γ, VASP relaxed 60 defect structures with PBEsol, and then, with r²SCAN, the best at each charge that the defect held. A relaxation stops, often at its first step in the second functional, once it is predicted to gain under 4 meV more in the first or 8 meV in the second, and that gain is counted. One that runs out of steps may have up to 50 meV left. The size correction (after Kumagai and Oba) uses a static permittivity of 4.6 to 5.6 by axis. Of two sites it is on the one that is lowest at a charge of −4, by 0.12 eV in PBEsol. Its other charges were started only there, and on another site its levels may differ.", "The band edges are HSE06's, by our DFT code, 6.5 eV apart. Aligned by the mean electrostatic potential, HSE06's valence-band top lies 0.84 eV below r²SCAN's, and its conduction-band bottom 0.26 eV above r²SCAN's, whose gap is 5.42 eV with the supercell's settings. Unless it is said below, a deep level stays put while those edges move, so its depth changes by that edge's shift.", "The defect's levels aren't settled, since at a charge of +2, 0 and −2 a run didn't finish or didn't settle.", "The study goes on without counting those runs of the defect, so none of the numbers below is settled. As the Fermi level rises through the gap, the defect's charge goes from +2 to +1, then 0, then −2, then −3, then −4. (+2/+1) lies 0.78 eV above the valence-band top and 5.74 eV below the conduction-band bottom. (+1/0) lies 1.66 eV above the valence-band top and 4.86 eV below the conduction-band bottom. (0/−2) lies 3.61 eV above the valence-band top and 2.91 eV below the conduction-band bottom. It takes more than one electron at once (negative U), and there the charge −1 lies 0.21 eV higher. (−2/−3) lies 5.29 eV above the valence-band top and 1.24 eV below the conduction-band bottom. (−3/−4) lies 5.32 eV above the valence-band top and 1.20 eV below the conduction-band bottom.", "At a charge of −4, one Na atom nearby moves 1.5 Å towards the site, and then has 4 O at 2.17 to 2.48 Å, while 3 other Na atoms move 1.1 to 1.2 Å towards the site. At a charge of −3, with one unpaired electron and 74% of the atoms' spin on two O, one Na atom nearby moves 1.5 Å towards the site, and then has 5 O at 2.20 to 2.53 Å, while 3 other Na atoms move 0.9 to 1.2 Å towards the site. At a charge of −2, one Na atom nearby moves 2.1 Å towards the site, and then has 4 O at 2.19 to 2.64 Å, and two O have formed a bond of 1.52 Å. At a charge of 0, one O atom nearby moves 1.8 Å, and then has 1 O at 1.43 Å, while 4 other O atoms move 1.0 to 1.7 Å, and 3 atoms have between them formed 2 O–O bonds of 1.44 Å. At a charge of +1, with one unpaired electron and 84% of the atoms' spin on three O, one O atom nearby moves 1.9 Å, into the empty site, and then has 1 O at 1.36 Å, while 4 other O atoms move 1.0 to 1.6 Å, and 3 atoms have between them formed 2 O–O bonds of 1.36 to 1.39 Å.", "Formation energy, not settled: 6.12 eV with the Fermi level in mid-gap (3.68 eV at the valence-band top and −2.14 eV at the conduction-band bottom), under the conditions of growth that favour the defect most, with a chemical potential, counted from the element at 0 K, of −7.37 eV for Si, in equilibrium with O₂ gas at 1000 K and 1 bar and solid NaAlO₂ from the Materials Project. Under the conditions that favour it least, it costs 7.37 eV more. Where the energy is below zero, the defect would form until it had moved the Fermi level.", "At a charge of −2 the defect can capture a hole from the valence-band top, which frees 3.40 eV. Its luminescence isn't settled, since its levels aren't, so these numbers are only for information. The atoms then move, by 4.3 amu^½ Å in mass-weighted distance, and give 1.10 eV to phonons, so the emission peaks at 2.30 eV. Of that relaxation, 0.37 eV is the correction for the cell's size, mostly for the ions' polarisation beyond it. The motion and its forces are only those within the cell. By the forces that set off that motion, the phonons' mean energy is 62 meV, and so the Huang–Rhys factor is 18. That makes the band 0.61 eV wide at half its height in the cold, and 0.67 eV at 300 K. The two states' parabolas cross 1.2 eV up, which is the classical barrier to capture without light. Any error in HSE06's gap passes into these energies. This capture is at the level (−1/−2), 3.40 eV above the valence-band top and 3.12 eV below the conduction-band bottom. That isn't among the levels above, since the state at a charge of −1 misses being stable by 0.21 eV where it comes nearest. In that state, with one unpaired electron and 96% of the atoms' spin on three O, one Na atom nearby moves 1.6 Å towards the site, and then has 4 O at 2.32 to 2.43 Å, and two O have formed a bond of 1.41 Å.", "At a charge of +2, 0 and −2 at least one starting structure didn't settle, or rearranged the whole cell, and is left out. At a charge of −2 or above, the vacancy's holes can bond the anions around it in many ways. So further starting structures brought those anions together, or moved one towards the empty site. The most promising new structures, if any, were also relaxed in r²SCAN, and count where it finds them clearly lower. A still lower one isn't ruled out."], "on_the_method": {"known_error": "This sort of defect wasn't checked systematically, but donors' levels deeper than 0.1 eV were 0.4 eV from measured ones on average, and anion vacancies' 0.6 eV; formation energies were 0.5 eV off for Schottky and Frenkel pairs, nearly all in halides, and a like calculation of neutral oxygen vacancies was 0.8 eV off."}}, "run_times": {"this_property": ["Our DFT code, r²SCAN single point (56 atoms, 16 k-points): 35 s on 4 vCPUs (AMD EPYC).", "Our DFT code, HSE06 single point (56 atoms, 8 k-points): 2.1 min on 32 vCPUs (AMD EPYC).", "Our DFT code, r²SCAN single point with band energies (56 atoms, 32 k-points, bands at 4 k-points): 24 s on 16 vCPUs (AMD EPYC).", "Our DFT code, r²SCAN DFPT Γ-point phonons, permittivity and Born charges with their ground state (56 atoms, 16 k-points, further k-points of its own for the field's response): 3.6 min on 16 vCPUs (AMD EPYC).", "pydefect, finite-size charge corrections, 48 runs: 2 to 4 s each on 4 vCPUs, summing to 2.3 min.", "Its runs, timed or not, include those on the perfect crystal, and any on an element, but not those behind its hull of competing phases."]}}